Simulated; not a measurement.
{"material": "amorphous Ga₂₆Te₆₅Se₉", "family": "selector and phase-change alloys", "design": {"base": "Te", "second": "Ga", "second_percent": 26, "third": "Se", "third_percent": 9, "fourth": null, "fourth_percent": 0}, "nominal_atomic_percent": {"Ga": 26.0, "Se": 9.0, "Te": 65.0}, "method": "A learned potential (a NEP) cooled 6 melts of about 100 atoms (starting temperature 1200 K) at 0.7 K/ps, under 0.3 GPa, and another, PET-MAD, annealed them. r²SCAN+rVV10 then relaxed each glass's atoms and volume at 0 K. The melts were cooled under a load, which was chosen to bring six trial glasses near their measured densities. So fast a quench leaves more disorder than a real glass has, and the composition may really crystallise or unmix. The cells were relaxed in r²SCAN+rVV10 at one k-point, without spin, first by VASP and then more tightly by our DFT code, which moved a cell's atoms by up to 0.38 Å. The density, the neighbours, the spectrum and HSE06's levels are our DFT code's, of the cells as it left them. The moduli, the formation energy and any dielectric constant are VASP's, of the cells as VASP had left them. A cell counts as relaxed if no force is over 0.15 eV/Å. A learned potential proposes how the ions follow a strain or a field, and directions in which it slides are pinned. That can leave one cell's modulus a fifth too high. The moduli are Voigt's averages, an upper bound. Neighbours are counted within 0.4 Å of the sum of their covalent radii but not across four-membered rings, and their means are over the atoms. The mean bond length averages each kind of bond's median. The formation energy is from the elements' crystals and molecules, whose runs had their own cutoff and k-meshes, with no correction. The electrons' responses are plain r²SCAN's. The spectrum is our DFT code's, of independent electrons on a 2×2×2 mesh, with the empty bands raised by HSE06's shift. Tauc's line is fitted where α is 100,000 to 400,000 per cm. The index is at 1550 nm, from that spectrum alone. The index leaves out the defects' absorption, below the Tauc gap or under 0.25 eV in r²SCAN. From that cut up to the foot of the range of Tauc's fit, or to 0.2 eV above the cut if that is higher, ε₂ is capped by a curve of Tauc's form, (1 − cut/E)², which is scaled to meet the spectrum there, so that ε₂ falls to zero with no step. That shape is a choice. The index's standard error holds the cut and the cap still. A nearly gapless cell's index can be a fifth from the others'. The gap between a cell's HSE06 levels is left out where its gap at Γ in r²SCAN+rVV10 is under 0.25 eV, as such a cell may have a lower state with spin.", "check_against_measurements": {"summary": "Against measurements on chalcogenide films and glasses, this method's mean error, and its root-mean-square error in a change, were: density 3% low and 4% (32 cases, and 1 with no value); Young's modulus 14% low and 20% (32 cases); index 7% high and 11% (18 cases); dielectric constant κ 4% high and 24% (8 cases, and 2 with no value); Tauc gap 22% low and 29% (27 cases). Over amorphous materials of all sorts, they were 1% high and 2% for 50 bond lengths, and 1% high and 13% for 53 coordination numbers. Between like materials the Tauc gap did no better than predicting no change. There were too few cases to judge dielectric constant κ. No formation energy or thermal conductivity was compared. The check didn't have the cap on the spectrum, or our DFT code's relaxation, spectra and levels, so the errors with those are untested.", "properties": {"density": {"bar": "met", "least_change_taken_as_resolved": "10%"}, "Young's modulus": {"bar": "missed, with an error in a change of 20%, against a bar of 13% and 44% for predicting no change", "least_change_taken_as_resolved": "22%"}, "refractive index": {"bar": "missed, with an error in a change of 11%, against a bar of 3.5% and 22% for predicting no change", "least_change_taken_as_resolved": "13%"}, "mean bond length": {"bar": "missed, with an error in a change of 2.7% among films, against a bar of 2% and 22% for predicting no change", "least_change_taken_as_resolved": "4%"}, "mean coordination number": {"bar": "missed, with an error in a change of 13% (15% among films), against a bar of 10% and 69% for predicting no change", "least_change_taken_as_resolved": "17%"}}, "failed": {"Tauc gap, between like materials": "an error in a change of 29%, against a bar of 9% and 24% for predicting no change"}}, "density_g_per_cm3": {"mean": 5.352, "standard_error": 0.022, "cells": 6}, "youngs_modulus_gpa": null, "refractive_index": {"mean": 3.629, "standard_error": 0.037, "cells": 6}, "tauc_gap_ev": {"mean": 0.792, "standard_error": 0.035, "cells": 6}, "mean_coordination": {"mean": 2.847, "standard_error": 0.015, "cells": 6}, "mean_bond_length_angstrom": {"mean": 2.657, "standard_error": 0.004, "cells": 6}, "formation_energy_ev_per_atom": {"mean": -0.193, "standard_error": 0.002, "cells": 6}, "reuss_lower_bound_on_youngs_modulus_gpa": null, "neighbours": {"Ga": {"Se": {"number": 0.853, "median_distance_angstrom": 2.445}, "Te": {"number": 3.141, "median_distance_angstrom": 2.64}}, "Se": {"Ga": {"number": 2.463, "median_distance_angstrom": 2.445}, "Te": {"number": 0.167, "median_distance_angstrom": 2.668}}, "Te": {"Ga": {"number": 1.256, "median_distance_angstrom": 2.64}, "Se": {"number": 0.023, "median_distance_angstrom": 2.668}, "Te": {"number": 1.138, "median_distance_angstrom": 2.821}}}, "spectrum": {"note": "Near and below the gap it includes the defect states that so fast a quench leaves. There one cell's transition can dominate, and so coarse a mesh can exaggerate it.", "photon_energy_ev": [0.3, 0.8, 1.3, 1.8, 2.3, 2.8, 3.3, 3.8], "epsilon_2": [0.0, 3.111, 4.425, 8.243, 10.767, 11.792, 11.13, 9.883]}, "each_cells_hse06_gap_between_levels_at_gamma_ev": null, "hse06_shift_of_the_spectrum_ev": 0.324, "each_cells_refractive_index": [3.552, 3.568, 3.659, 3.748, 3.529, 3.712], "notes_on_the_results": {"why_null": "Values of each_cells_hse06_gap_between_levels_at_gamma_ev, youngs_modulus_gpa and reuss_lower_bound_on_youngs_modulus_gpa that aren't known to be sound are left out.", "remarks": ["Cell 1 gave no response to a field. As VASP had left it, its gap in r²SCAN is under 0.25 eV, which is too narrow for a finite field.", "Cell 2 gave no response to a field. As VASP had left it, its gap in r²SCAN is under 0.25 eV, which is too narrow for a finite field.", "Cell 3 gave no response to a field. As VASP had left it, its gap in r²SCAN is under 0.25 eV, which is too narrow for a finite field.", "Cell 4 gave no response to a field. As VASP had left it, its gap in r²SCAN is under 0.25 eV, which is too narrow for a finite field.", "HSE06's highest filled and lowest empty levels at Γ may be a defect's.", "HSE06's shift is how much further apart it puts the six levels on each side of the gap, on average, than r²SCAN does.", "Tauc's line is fitted to the cells' mean r²SCAN spectrum of independent electrons, raised by HSE06's shift, where α is 100,000 to 400,000 cm⁻¹.", "The cells that have a spectrum have a mean density of 5.352 g/cm³.", "These cells' mean spectrum absorbs at the index's wavelength (α is about 30,000 cm⁻¹, before any cap), so that figure is the real part.", "The index depends on the place and the shape of its cut. With a linear ramp from 0.2 eV below the cut to 0.2 eV above it, in place of the cap, it would be 3.745."]}, "run_times": ["melt and quench on a learned NEP in LAMMPS, and an anneal on PET-MAD-S 1.6, 6 runs (100 atoms): 1,033 to 1,137 s each on 4 vCPUs (AMD EPYC).", "r²SCAN+rVV10 relaxation in our DFT code, 6 runs (100 atoms): 105 to 266 s each on 8 vCPUs (AMD EPYC, Intel Xeon).", "r²SCAN optical spectrum and HSE06 levels in our DFT code, 6 runs (100 atoms): 128 to 239 s each on 16 vCPUs (AMD EPYC, Intel Xeon)."]}